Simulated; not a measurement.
{"formula": "LaCu(SO4)2", "space_group": "P-3m1", "property": "electric field gradients and quadrupole couplings", "method": {"name": "r²SCAN", "program": "dft", "known_error": "In our tests on 74 crystals, 83 quadrupole couplings of various elements lay typically 10% from the measured ones, and within 25% four times in five, though small ones can be far off."}, "notes": ["The gradients are for atoms at rest. Vzz is the tensor's principal value of largest size. A coupling is the size of eQVzz/h, for the isotope's tabulated quadrupole moment Q (Stone, IAEA, INDC(NDS)-0833, 2021). A site's number counts its element's sites in the structure's order.", "The remaining notes are on the crystal's structure and ground state.", "r²SCAN binds monovalent Cu in oxides too weakly against divalent Cu and the metal, by about 0.1 eV for each Cu atom in our test against measurement. So it makes Cu₂O unstable against CuO and Cu, though the real one is stable.", "r²SCAN puts Cu's and Ag's filled d levels too high, so such a compound's gap is typically 0.8 to 1.5 eV too narrow, and can close."], "values": {"sites": {"La": {"Vzz_1e21_V_per_m2": -23.6, "asymmetry": 0.0, "isotope": "139La", "quadrupole_coupling_size_MHz": 117, "highest_NQR_line_MHz": 25.1}, "Cu": {"Vzz_1e21_V_per_m2": 0.32, "asymmetry": 0.0, "Vzz_axis": "along c", "isotope": "63Cu", "quadrupole_coupling_size_MHz": 1.72, "highest_NQR_line_MHz": 0.859}, "S": {"Vzz_1e21_V_per_m2": 0.73, "asymmetry": 0.0, "isotope": "33S", "quadrupole_coupling_size_MHz": 1.23, "highest_NQR_line_MHz": 0.613}, "O1": {"Vzz_1e21_V_per_m2": 12.5, "asymmetry": 0.0, "isotope": "17O", "quadrupole_coupling_size_MHz": 7.71, "highest_NQR_line_MHz": 2.31}, "O2": {"Vzz_1e21_V_per_m2": 13.4, "asymmetry": 0.25, "isotope": "17O", "quadrupole_coupling_size_MHz": 8.29, "highest_NQR_line_MHz": 2.46}}}, "structure": {"cell": {"a": 5.161, "c": 7.092}, "sites": [["La", "1a", 0, 0, 0], ["Cu", "1b", 0, 0, 0.5], ["S", "2d", "1/3", "2/3", 0.2153], ["O", "2d", "1/3", "2/3", 0.0038], ["O", "6i", 0.1763, 0.8237, 0.2798]], "relaxed_in": "r²SCAN", "starting_structure": "a calculated one from the Alexandria database"}, "ground_state": {"method": "r²SCAN", "program": "dft", "energy_above_hull_meV_per_atom": 87, "magnetic_order": "none"}, "notes_on_the_results": {"notes": ["By Löwdin's projections, Cu's d orbitals hold 9.90 electrons, and dxy + dx²−y² − (dxz + dyz)/2 − dz² is +0.04, with z along the axis of Vzz. These counts move charge from anions to cations, so they compare only between sites with like neighbours, and to about 0.03 electron. A positive imbalance makes Vzz more positive, but uneven p orbitals, which aren't counted, often outweigh it."]}, "run_times": {"this_property": ["r²SCAN single point with electric field gradients (12 atoms, 288 k-points): 12 s on 4 vCPUs (AMD EPYC).", "r²SCAN single point (12 atoms, 288 k-points): 14 s on 4 vCPUs (AMD EPYC).", "Together these used 1.7 vCPU-minutes."]}}